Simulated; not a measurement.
{"formula": "C10H18N4O6", "space_group": "P-1", "property": "orbital make-up of the electronic states", "method": {"name": "r²SCAN+rVV10, with Löwdin's projections of the states", "program": "our DFT code", "known_error": "In our tests on 61 crystals, our DFT code and VASP agreed within 0.05 eV on a centre and 1 point on a share nine times in ten, but another choice of orbitals often changes a share by 10 to 60% of itself, and typically moves a centre by 0.1 eV, or by 0.3 for an early metal's d and 0.7 for a metal's p."}, "notes": ["Our DFT code projects the states on free atoms' orbitals, made orthogonal by Löwdin's method, and our own script averages over energy, so counts and shares are approximate.", "A shell's centre is the mean energy of the middle 80% of its filled states, over all its element's atoms, and its marks are the means around their 10% and 90% points. Its count includes its share of the bonds, so a formally empty shell has one too.", "Energies are from the valence-band top, and states are counted down to −12 eV. A shell may have gaps between its marks, so its centre is a mean and needn't be a level. Weight in a distant band can pull a mark far out, and the centre too.", "The shares of the highest filled and the lowest empty state are means over any states that are degenerate with them. Those within 0.3 eV can differ, since a flatter band nearby can outweigh that state.", "The rest of the states lies in shells that aren't named, such as most elements' outer s, or in no orbital, as between the atoms.", "The remaining notes are on the crystal's structure and ground state.", "In a crystal of molecules, the gap in r²SCAN+rVV10 was typically 35 to 45% narrower than by G₀W₀ in our tests."], "caution": "Some of these results are doubtful; see the notes after them.", "structure": {"cell": {"a": 5.425, "b": 9.409, "c": 12.681, "alpha": 104.23, "beta": 92.9, "gamma": 94.81}, "sites": [["C", "2i", 0.0336, 0.2888, 0.4037], ["C", "2i", 0.0928, 0.0591, 0.9903], ["C", "2i", 0.0997, 0.4875, 0.7924], ["C", "2i", 0.2189, 0.4528, 0.0949], ["C", "2i", 0.2151, 0.0994, 0.2929], ["C", "2i", 0.2337, 0.6218, 0.1388], ["C", "2i", 0.2694, 1.0011, 0.9063], ["C", "2i", 0.269, 0.3522, 0.3617], ["C", "2i", 0.4079, 0.1799, 0.5921], ["C", "2i", 0.444, 0.9209, 0.4848], ["H", "2i", 0.0021, 0.8583, 0.0391], ["H", "2i", 0.0754, 0.9481, 0.6226], ["H", "2i", -0.007, 0.7377, 0.2585], ["H", "2i", 0.0252, 0.3312, 0.4916], ["H", "2i", 0.069, 0.7019, 0.8688], ["H", "2i", 0.1333, 0.6873, 0.6384], ["H", "2i", 0.2017, 0.118, 0.0656], ["H", "2i", 0.1918, 0.6752, 0.0735], ["H", "2i", 0.2245, 0.4204, 0.0062], ["H", "2i", 0.2372, 0.4465, 0.3293], ["H", "2i", 0.2569, 0.911, 0.4451], ["H", "2i", 0.3705, 0.4072, 0.1316], ["H", "2i", 0.384, 0.3872, 0.6591], ["H", "2i", 0.4164, 0.6685, 0.1774], ["H", "2i", 0.4198, 0.3856, 0.426], ["H", "2i", 0.4898, 0.2235, 0.2405], ["H", "2i", 0.4249, 0.878, 0.5569], ["H", "2i", 0.4384, 0.9389, 0.1606], ["O", "2i", 0.2379, 0.1373, 0.6407], ["O", "2i", 0.2489, 0.8741, 0.8491], ["O", "2i", 0.2468, 0.9712, 0.242], ["O", "2i", 0.2806, 0.507, 0.7382], ["O", "2i", 0.4474, 0.1012, 0.9002], ["O", "2i", 0.4819, 0.3192, 0.6031], ["N", "2i", 0.0202, 0.5958, 0.871], ["N", "2i", 0.0451, 0.6393, 0.2175], ["N", "2i", 0.0618, 0.1315, 0.3746], ["N", "2i", 0.3267, 0.2261, 0.2767]], "relaxed_in": "r²SCAN+rVV10", "starting_structure": "a measured one from the Crystallography Open Database"}, "values": {"filled_shells": {"C 2p": {"electrons_per_atom": 2.4, "centre_eV": -5.47, "lower_mark_eV": -8.6, "upper_mark_eV": -3.3}, "H 1s": {"electrons_per_atom": 0.6, "centre_eV": -6.01, "lower_mark_eV": -10.4, "upper_mark_eV": -2.3}, "O 2p": {"electrons_per_atom": 4.7, "centre_eV": -3.8, "lower_mark_eV": -8.1, "upper_mark_eV": -1.2}, "N 2p": {"electrons_per_atom": 3.9, "centre_eV": -5.07, "lower_mark_eV": -10.5, "upper_mark_eV": -0.3}}, "shares_within_0.3_eV_of_the_valence_band_top_percent": {"N 2p": 74, "H 1s": 14, "C 2p": 7, "O 2p": 2, "the rest": 2}, "shares_within_0.3_eV_of_the_conduction_band_bottom_percent": {"C 2p": 49, "O 2p": 31, "H 1s": 12, "N 2p": 1, "the rest": 8}, "shares_of_the_highest_filled_state_percent": {"N 2p": 75, "H 1s": 13, "C 2p": 8, "O 2p": 1, "the rest": 2}, "shares_of_the_lowest_empty_state_percent": {"C 2p": 49, "O 2p": 31, "H 1s": 12, "N 2p": 1, "the rest": 8}}, "ground_state": {"method": "r²SCAN+rVV10", "program": "our DFT code", "energy_above_hull_meV_per_atom": 121, "magnetic_order": "none"}, "notes_on_the_results": {"notes": ["What a shell has below the lowest energy that is counted, as in the 2s bands of N, O and F, is left out, so its count can be short. That limit may run through a band here, so the marks and centres of H 1s and N 2p may depend on it.", "The remaining notes are on the crystal's structure and ground state.", "Its volume ends 5% smaller than in the measured structure from which it began. The calculation leaves out thermal and zero-point expansion."]}, "run_times": {"this_property": ["Our DFT code, r²SCAN+rVV10 single point with density of states (76 atoms, 45 k-points, 330-point k-mesh for the density of states): 4.1 min on 16 vCPUs (Intel Xeon)."]}}